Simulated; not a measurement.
{"formula": "KO2", "space_group": "Immm", "property": "relaxed structure and formation energy", "method": {"name": "r²SCAN", "program": "dft", "known_error": "On oxides and halides in our tests, it missed measured formation enthalpies by 0.07 eV per atom and volumes by 1% on average. Its competing phases and elements may have used one too. Put on one zero, their energies agreed within 0.13 meV per atom in nine of ten, but about one magnetic run in fifty ended in another state."}, "notes": ["A learned potential took the relaxation's first steps, and DFT finished it. No distortion of lower symmetry was looked for, except any that an order of spins or orbitals brings, so the crystal may be unstable against one.", "The hull is built from a list of measured and predicted phases of these elements, in the same method. Most of those were relaxed by a learned potential and then loosely by DFT, which in a few left the potential's cell as it was.", "The formation energy is relative to bcc K and O₂ molecules.", "Where the moments lie on non-metals, the gap in r²SCAN can be far narrower than a hybrid functional's.", "r²SCAN can choose the wrong magnetic order, or give one to a crystal that really has none."], "caution": "Some of these results are doubtful; see the notes after them.", "structure": {"cell": {"a": 3.688, "b": 4.07, "c": 6.714}, "sites": [["K", "2a", 0, 0, 0], ["O", "4i", 0, 0, 0.4007]], "relaxed_in": "r²SCAN", "before_relaxation": {"source": "a measured one from the Crystallography Open Database", "space_group": "I4/mmm", "cell": {"a": 4.033, "c": 6.699}, "sites": [["K", "2a", 0, 0, 0], ["O", "4e", 0, 0, 0.4045]]}}, "values": {"formation_energy_eV_per_atom": -0.946, "energy_above_hull_meV_per_atom": 0, "cohesive_energy_eV_per_atom": 3.12, "band_gap_eV": 0.05, "gap_is_direct": false, "least_direct_gap_eV": 0.48, "density_g_per_cm3": 2.34, "volume_Å3_per_atom": 16.8, "magnetic_order": "ferromagnetic", "kind_of_order_is_decided_in_this_method": false, "net_moment_μB_per_formula_unit": 1.0, "dimensions_of_bonding": 3, "is_polar": false, "nearest_neighbours_Å": {"O–O": 1.33, "K–O": 2.69}, "neighbours": {"K": "10 O (2 at 2.69 and 8 at 2.83 Å)", "O": "1 O at 1.33 Å and 5 K (1 at 2.69 and 4 at 2.83 Å)"}, "shortest_distances_of_other_pairs_Å": {"K–K": 3.69}, "lowest_mixture_of_other_formulas": [{"formula": "K4(O2)3", "space_group": "R3c", "share_of_atoms": 0.667, "formation_energy_eV_per_atom": -1.043, "structure_is_by_analogy": true}, {"formula": "K(O2)2", "space_group": "Immm", "share_of_atoms": 0.333, "formation_energy_eV_per_atom": -0.548, "structure_is_from": "Alexandria"}], "energy_above_that_mixture_meV_per_atom": -69}, "measured": ["Measured at an unlisted temperature, in space group I4/mmm: a = 4.033 Å and c = 6.699 Å (Abrahams and Kalnajs, Acta Crystallographica 8, 503, 1955; COD 2310803). The relaxed volume is 7.5% smaller. The relaxed crystal is less symmetric than the measured one: its cell's shape differs by strains of up to 6.3%, and its atoms are displaced by up to 0.03 Å.", "The measured enthalpy of formation is −0.983 eV per atom, at room temperature, taken here to be of the form with space group I4/mmm (quoted by Friedrich et al., arXiv:1811.08952, 2018).", "A measured enthalpy of formation is usually for about 298 K, and from the elements in their standard states. It includes zero-point motion and the heat that the compound and its elements take up from 0 K, which a calculated formation energy leaves out.", "Measured on KO2 (tetragonal, I4/mmm): density 2.14 g/cm³ (298 K).", "Measured on KO2 (I4/mmm): density 2.14 g/cm³ (calculated from lattice constants, X-ray).", "Measured on KO2 (tetragonal, I4/mmm): density 2.16 g/cm³.", "Measured on KO2 (I4/mmm): formation enthalpy -284.9 kJ/mol (298.15 K, National Bureau of Standards evaluation of measured thermochemical data).", "Measured on KO2 (I4/mmm): formation enthalpy -67.6 kcal/mol (298 K).", "Measured on KO2 (I4/mmm): volume 18.16 Å³/atom (diffraction)."], "notes_on_the_results": {"notes": ["Its volume ends 8% smaller than in the measured structure from which it began, which is beyond the usual error.", "The crystal's relaxation began in space group I4/mmm with 3 atoms in the primitive cell, and didn't keep that symmetry.", "Another structure of this formula, one from the Materials Project in space group P2_1/c, lies 6 meV per atom above the crystal.", "The relaxed crystal is itself among the listed phases, one built by analogy with a form of NaO₂.", "The magnetic order is undecided, since the lowest states are too close to rank with confidence.", "The band gap is indirect, from the zone-boundary point k = (0, 0, 1) to a point near k = (0.5, 0.5, 0.5). Both edges of the gap belong to the minority spin. The least direct gap within one spin lies at a point near k = (0.53, 0, 0.01). Here k is in the reciprocal axes of the conventional cell."]}, "run_times": {"relaxation_and_ground_state": ["r²SCAN single point, 10 runs: from 3 s (3 atoms, 200 k-points, spin-polarised) to 32 s (6 atoms, 2,304 k-points, spin-polarised) on 4 vCPUs, summing to 2.1 min.", "r²SCAN relaxation, 5 runs (spin-polarised): from 6 s (3 atoms, 800 k-points, 6 steps) to 49 s (3 atoms, 4,500 k-points, 5 steps) on 4 vCPUs, summing to 2.2 min.", "r²SCAN single point with band energies, 2 runs (3 atoms, 4,374 k-points, spin-polarised): 29 s (bands at 34 k-points) and 33 s (bands at 1,084 k-points) on 4 vCPUs.", "Together these used 21 vCPU-minutes."]}}